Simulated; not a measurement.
{"formula": "Rb2CuBr2Cl2", "space_group": "Cmce", "property": "phonon spectrum", "method": {"name": "harmonic phonons by finite displacements in r²SCAN+rVV10", "program": "The DFT code for the forces and phonopy 4.13 for the interpolation, with our own scripts for the force constants and sums", "known_error": "In our tests of r²SCAN on magnetic insulators, mostly with a U, the highest optical frequency at Γ, without any longitudinal shift, was typically 1% from the measured one and at worst 35% (17 crystals), and the entropy, which lacks the spins' part, up to 22% too low (4)."}, "notes": ["The force constants are from frozen waves at 6 distinct wavevectors, on a superlattice that is at least 14 Å across.", "The LO–TO splitting is from Born charges and ε∞ found by perturbation theory with PBEsol+U, on the crystal as relaxed in PBEsol+U, with a U of 7 eV on Cu, so the longitudinal modes and the highest frequency are less sure than the rest.", "The optical frequencies at Γ are without the shift of the longitudinal modes.", "The sums over the modes are given whether or not the crystal survives to each temperature, and leave out anharmonicity, thermal expansion and the spins' part.", "An instability between the calculated wavevectors could be missed, as could a weak one to a uniform strain.", "The Debye temperature is that of a Debye spectrum with the same mean frequency, and can lie far from the usual one, which rests on the sound waves.", "The dispersion's lines are in the reciprocal axes of the conventional cell, and run from Γ up to the wave that doubles the primitive cell. A point with * is interpolated, which is least sure for the lowest branches, and can make a real mode imaginary. At ζ = 0 the longitudinal modes have their shift for that direction.", "Wavevectors q are in the reciprocal axes of the conventional cell.", "The remaining notes are on the crystal's structure and ground state.", "Without a U, the gap in r²SCAN+rVV10 of a compound with moments on an open d shell can be several times too narrow.", "r²SCAN+rVV10 can choose the wrong magnetic order, or give one to a crystal that really has none."], "caution": "Some of these results are doubtful; see the notes after them.", "structure": {"cell": {"a": 16.258, "b": 7.117, "c": 7.117}, "sites": [["Rb", "8d", 0.3657, 0, 0], ["Cu", "4a", 0, 0, 0], ["Br", "8d", 0.1555, 0, 0], ["Cl", "8f", 0, 0.2244, 0.2244]], "relaxed_in": "r²SCAN+rVV10", "starting_structure": "a measured one from the Crystallography Open Database"}, "values": {"has_imaginary_modes": null, "highest_frequency_cm-1": 314, "optical_frequencies_at_gamma_cm-1": [49, 49, 51, 55, 55, 57, 64, 65, 67, 71, 75, 75, 85, 85, 85, 86, 87, 90, 90, 90, 92, 95, 109, 121, 121, 122, 152, 152, 156, 158, 158, 161, 166, 172, 172, 205, 268, 307, 307], "highest_longitudinal_frequency_at_gamma_cm-1": 314, "frequencies_at_zone_boundary_cm-1": {"q = (1, 0, 0)": [12, 12, 49, 49, 51, 55, 55, 56, 57, 64, 65, 67, 71, 76, 76, 78, 80, 83, 84, 85, 86, 87, 90, 90, 95, 109, 121, 121, 135, 152, 152, 156, 158, 158, 161, 168, 172, 191, 205, 268, 307, 307], "q = (0, 0, 1/2)": [32, 32, 37, 37, 55, 55, 62, 62, 66, 66, 71, 71, 71, 71, 77, 77, 77, 77, 81, 81, 91, 91, 94, 94, 113, 113, 120, 120, 137, 137, 155, 155, 156, 156, 164, 164, 171, 171, 243, 243, 311, 311], "q = (1/2, 1/2, 0)": [39, 39, 40, 40, 54, 54, 60, 60, 65, 65, 68, 68, 73, 73, 76, 76, 78, 78, 80, 80, 86, 86, 95, 95, 112, 112, 121, 121, 137, 137, 153, 153, 156, 156, 164, 164, 176, 176, 243, 243, 310, 310], "q = (1, 0, 1/2)": [41, 41, 49, 49, 53, 53, 59, 59, 64, 64, 65, 65, 73, 73, 77, 77, 79, 79, 82, 82, 83, 83, 89, 89, 112, 112, 122, 122, 137, 137, 153, 153, 156, 156, 164, 164, 180, 180, 243, 243, 310, 310], "q = (1/2, 1/2, 1/2)": [51, 51, 53, 53, 55, 55, 57, 57, 67, 67, 67, 67, 70, 70, 71, 71, 76, 76, 82, 82, 88, 88, 97, 97, 114, 114, 132, 132, 134, 134, 147, 147, 159, 159, 162, 162, 174, 174, 242, 242, 307, 307]}, "dispersion_cm-1": {"(ζ, 0, 0)": {"ζ = 0": [0, 0, 0, 49, 49, 51, 55, 55, 57, 64, 65, 67, 71, 75, 75, 85, 85, 85, 86, 87, 90, 90, 92, 95, 101, 109, 121, 121, 122, 152, 152, 156, 158, 158, 161, 168, 172, 186, 205, 268, 307, 307], "ζ = 1/2*": [8, 8, 34, 49, 49, 52, 52, 57, 57, 63, 66, 66, 74, 76, 76, 84, 84, 84, 86, 86, 86, 90, 90, 94, 95, 109, 121, 121, 130, 152, 152, 156, 158, 158, 161, 168, 172, 189, 205, 268, 307, 307], "ζ = 1": [12, 12, 49, 49, 51, 55, 55, 56, 57, 64, 65, 67, 71, 76, 76, 78, 80, 83, 84, 85, 86, 87, 90, 90, 95, 109, 121, 121, 135, 152, 152, 156, 158, 158, 161, 168, 172, 191, 205, 268, 307, 307]}, "(0, ζ, 0)": {"ζ = 0": [0, 0, 0, 49, 49, 51, 55, 56, 57, 64, 65, 67, 71, 75, 82, 85, 85, 85, 86, 87, 90, 90, 92, 95, 95, 109, 121, 122, 131, 152, 156, 158, 158, 160, 161, 166, 172, 172, 205, 268, 307, 314], "ζ = 1/2*": [33, 37, 41, 48, 53, 55, 59, 62, 65, 65, 66, 71, 71, 73, 76, 76, 77, 80, 81, 81, 83, 89, 90, 95, 112, 113, 120, 122, 137, 137, 153, 155, 156, 156, 163, 165, 172, 179, 243, 243, 309, 311], "ζ = 1": [12, 12, 49, 49, 51, 55, 55, 56, 57, 64, 65, 67, 71, 76, 76, 78, 80, 83, 84, 85, 86, 87, 90, 90, 95, 109, 121, 121, 135, 152, 152, 156, 158, 158, 161, 168, 172, 191, 205, 268, 307, 307]}, "(0, 0, ζ)": {"ζ = 0": [0, 0, 0, 49, 49, 51, 55, 55, 57, 64, 65, 67, 71, 75, 82, 85, 85, 86, 86, 87, 90, 90, 92, 94, 95, 109, 121, 122, 131, 152, 156, 158, 158, 160, 161, 166, 172, 172, 205, 268, 307, 314], "ζ = 1/4*": [13, 21, 35, 47, 48, 52, 56, 58, 60, 63, 68, 69, 73, 76, 78, 80, 80, 82, 82, 87, 89, 90, 91, 97, 106, 110, 120, 121, 132, 147, 156, 156, 158, 159, 160, 166, 171, 172, 219, 261, 308, 313], "ζ = 1/2": [32, 32, 37, 37, 55, 55, 62, 62, 66, 66, 71, 71, 71, 71, 77, 77, 77, 77, 81, 81, 91, 91, 94, 94, 113, 113, 120, 120, 137, 137, 155, 155, 156, 156, 164, 164, 171, 171, 243, 243, 311, 311]}}, "density_of_states": {"bin_width_cm-1": 20, "percent_of_modes": [1, 3, 14, 23, 16, 6, 7, 11, 9, 1, 1, 1, 2, 1, 0, 5]}, "mean_frequency_cm-1": 114, "mean_frequency_by_element_cm-1": {"Rb": 73, "Cu": 144, "Br": 87, "Cl": 165}, "debye_temperature_of_the_mean_frequency_K": 218, "widest_gap_cm-1": 39, "branch_groups": [{"branches": 38, "range_cm-1": [0, 191], "kinetic_energy_percent": {"Rb": 32, "Br": 31, "Cl": 24, "Cu": 13}}, {"branches": 2, "range_cm-1": [205, 268], "kinetic_energy_percent": {"Cl": 92}}, {"branches": 2, "range_cm-1": [307, 314], "kinetic_energy_percent": {"Cl": 56, "Cu": 44}}], "zero_point_energy_meV_per_atom": 21.1, "vibrational_free_energy_meV_per_atom": {"50 K": 20, "100 K": 12, "200 K": -17, "298 K": -57, "600 K": -225, "1000 K": -509}, "vibrational_entropy_J_per_K_mol_atoms": {"50 K": 8.3, "100 K": 19.7, "200 K": 34.8, "298 K": 44.3, "600 K": 61.4, "1000 K": 74.1}, "isochoric_heat_capacity_J_per_K_mol_atoms": {"50 K": 12.8, "100 K": 19.7, "200 K": 23.3, "298 K": 24.1, "600 K": 24.7, "1000 K": 24.9}, "isochoric_specific_heat_at_298_K_J_per_g_K": 0.363, "mean_on_site_force_constant_N_per_m": {"Rb": 30, "Cu": 103, "Br": 43, "Cl": 67}, "rms_displacement_along_one_axis_at_298_K_Å": null, "rms_displacement_along_one_axis_at_0_K_Å": null, "rms_displacement_by_axis_at_298_K_Å": null}, "ground_state": {"method": "r²SCAN+rVV10", "program": "dft", "energy_above_hull_meV_per_atom": 0, "magnetic_order": "antiferromagnetic", "kind_of_order_is_decided_in_this_method": false}, "notes_on_the_results": {"notes": ["The zone's boundary is listed only where a wave doubles the cell. The softest mode there has 36% of its kinetic energy on Rb, 35% on Br, 15% on Cl and 13% on Cu.", "A mode at Γ or on the zone's boundary is too soft, beside the calculation's noise, to be sure of its frequency or that it's real, so the displacements are unsettled and may be far off, and the sums at 50 to 200 K are less sure than the rest.", "The forces are those of its calculated antiferromagnetic order at 0 K.", "The remaining notes are on the crystal's structure and ground state.", "The magnetic order is undecided, since the lowest states are too close to rank with confidence.", "The gap depends on the order: in r²SCAN+rVV10 and on the same k-points, another state, with a net moment of 1.0 μB per formula unit, has a gap that is 0.06 eV narrower."]}, "run_times": {"this_property": ["r²SCAN+rVV10 single point, 60 runs (spin-polarised): from 42 s (28 atoms, 64 k-points) to 3.5 min (56 atoms, 32 k-points) on 16 vCPUs (AMD EPYC), summing to 2.3 h.", "PBEsol+U single point, 2 runs (28 atoms, 18 k-points, spin-polarised): 29 to 42 s each on 4 vCPUs (AMD EPYC).", "PBEsol+U single point, 2 runs (28 atoms, spin-polarised): 20 s (60 k-points) and 27 s (64 k-points) on 16 vCPUs (AMD EPYC).", "PBEsol+U search for the lowest filling of the orbitals (28 atoms, 4 k-points, spin-polarised, light settings): 16 s on 4 vCPUs (AMD EPYC).", "PBEsol+U relaxation (28 atoms, 24 k-points, spin-polarised, 5 steps): 29 s on 16 vCPUs (AMD EPYC).", "PBEsol+U single point with band energies, 2 runs (28 atoms, 60 k-points, spin-polarised): 41 s (bands at 33 k-points) and 58 s (bands at 71 k-points) on 16 vCPUs (AMD EPYC).", "PBEsol+U DFPT permittivity and Born charges with their ground state (28 atoms, 60 k-points, further k-points of its own for the field's response, spin-polarised): 2.1 min on 16 vCPUs (AMD EPYC).", "phonopy, phonon spectrum and thermal properties from given force constants (14 atoms): 3 s on 4 vCPUs (AMD EPYC).", "phonopy, phonon density of states from given force constants (14 atoms): 2 s on 4 vCPUs (AMD EPYC).", "phonopy, phonon dispersion from given force constants (14 atoms): 2 s on 4 vCPUs (AMD EPYC).", "Together these used 38 vCPU-hours."]}}